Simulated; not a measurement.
{"formula": "C15H9Br2NO3", "space_group": "P-1", "property": "Bader charges", "method": {"name": "r²SCAN+rVV10, with Bader's analysis of the density", "program": "our DFT code", "known_error": "In our tests on over 100 crystals, our DFT code's and VASP's mean charges of an element differed by 0.01 e in the median, and by about 0.3 e at most, in perchlorates, where our DFT code's match a calculation with all the electrons."}, "notes": ["Sites are numbered by element in the order of the structure's list, and are given only where an element's atoms differ by 0.05 e or more.", "A Bader charge is not an oxidation state: in a salt it's usually smaller, and in an alloy it also counts how the atoms share the space.", "Our own script averages the atoms' charges, and gives any maximum of the density on a bond between two like atoms of a non-metal or metalloid to those atoms."], "caution": "The crystal's structure or ground state is in some doubt; see the notes after the results.", "structure": {"cell": {"a": 8.132, "b": 8.629, "c": 10.627, "alpha": 75.15, "beta": 74.41, "gamma": 79.55}, "sites": [["C", "2i", 0.0185, 0.2431, 0.1064], ["C", "2i", 0.0427, 0.327, 0.8312], ["C", "2i", 0.088, 0.7604, 0.0847], ["C", "2i", 0.1, 0.8012, 0.9477], ["C", "2i", 0.1412, 0.2074, 0.2985], ["C", "2i", 0.1495, 0.3323, 0.019], ["C", "2i", 0.1608, 0.375, 0.8809], ["C", "2i", 0.2262, 0.9541, 0.4586], ["C", "2i", 0.2341, 0.0392, 0.327], ["C", "2i", 0.2584, 0.3268, 0.2084], ["C", "2i", 0.2653, 0.3818, 0.0772], ["C", "2i", 0.3123, 0.799, 0.4847], ["C", "2i", 0.3297, 0.9681, 0.2216], ["C", "2i", 0.4062, 0.7278, 0.3795], ["C", "2i", 0.4146, 0.8127, 0.2479], ["H", "2i", 0.0794, 0.2445, 0.3926], ["H", "2i", 0.1793, 0.7971, 0.1256], ["H", "2i", 0.1546, 0.0104, 0.5407], ["H", "2i", 0.2616, 0.4447, 0.8157], ["H", "2i", 0.3072, 0.7346, 0.5873], ["H", "2i", 0.3392, 0.0341, 0.1186], ["H", "2i", 0.3575, 0.4627, 0.0151], ["H", "2i", 0.4733, 0.6069, 0.3995], ["H", "2i", 0.4877, 0.7578, 0.1657], ["O", "2i", 0.0025, 0.7915, 0.7602], ["O", "2i", 0.3606, 0.3227, 0.3885], ["O", "2i", 0.4819, 0.4643, 0.196], ["N", "2i", 0.374, 0.3749, 0.2677], ["Br", "2i", 0.0595, 0.3789, 0.6444], ["Br", "2i", 0.2795, 0.9186, 0.835]], "relaxed_in": "r²SCAN+rVV10", "starting_structure": "a measured one from the Crystallography Open Database"}, "values": {"mean_charges_e": {"C": 0.08, "H": 0.09, "O": -0.71, "N": 0.31, "Br": -0.04}, "charges_of_unlike_sites_e": {"C1": 0.61, "C2": -0.09, "C3": 0.05, "C4": -0.07, "C5": 0.48, "C6": 0.02, "C7": 0.02, "C8": -0.03, "C9": -0.03, "C10": 0.28, "C11": 0.03, "C12": -0.02, "C13": -0.07, "C14": -0.02, "C15": -0.04, "H1": 0.1, "H2": 0.11, "H3": 0.07, "H4": 0.12, "H5": 0.07, "H6": 0.04, "H7": 0.15, "H8": 0.07, "H9": 0.05, "O1": -1.12, "O2": -0.48, "O3": -0.54}, "mean_basin_volumes_Å3": {"C": 10.2, "H": 6.5, "O": 15.4, "N": 7.3, "Br": 37.0}}, "ground_state": {"method": "r²SCAN+rVV10", "program": "our DFT code", "energy_above_hull_meV_per_atom": 410, "magnetic_order": "none"}, "notes_on_the_results": {"notes": ["The remaining notes are on the crystal's structure and ground state.", "Its volume ends 5% smaller than in the measured structure from which it began. The calculation leaves out thermal and zero-point expansion.", "In our tests on crystals of molecules, so narrow a gap in r²SCAN+rVV10 was typically 25 to 40% narrower than HSE06's, which may itself be too narrow."]}, "run_times": {"this_property": ["Our DFT code, r²SCAN+rVV10 single point with Bader charges (60 atoms, 60 k-points): 82 s on 16 vCPUs (Intel Xeon)."]}}